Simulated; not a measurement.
{"series": "Si on As in BAs", "what_changes": "the dopant's concentration, and with it the shape of its ordered array", "about": "These values are gathered from the members' own records, and the series may have further members that aren't given here. A pair of members is compared in the methods that have both. The methods disagree on it if two put it in opposite orders, each by more than any stated margin, and it's otherwise too close to tell if one is within that margin. Signs are counted likewise. A percentage is null where the mean size is within the margin. Agreement between methods doesn't show that they're right.", "quantities": [{"quantity": "free electrons for each dopant, with holes negative", "methods_and_checks": ["Plane-wave PAW calculations in VASP 6.6.1 (our patched build) of ordered supercells with the undoped lattice, on r²SCAN's structures (with rVV10 in a layered host), with no spin–orbit coupling. Our own script unfolds their bands onto the host's."], "members": [{"member": "1.56% of the As sites (5.7×10²⁰ cm⁻³)", "HSE06": -1.0, "r²SCAN": -1.0, "TASK": -1.0, "LAK": -1.0}, {"member": "3.12% of the As sites (1.1×10²¹ cm⁻³)", "HSE06": -1.0, "r²SCAN": -1.0, "TASK": -1.0, "LAK": -1.0}, {"member": "6.25% of the As sites (2.3×10²¹ cm⁻³)", "note": "In HSE06, r²SCAN, TASK and LAK its effect on the Fermi level is uncertain.", "HSE06": -1.0, "r²SCAN": -1.0, "TASK": -1.0, "LAK": -1.0}], "agreement": {"margin": 0.15, "all methods": {"on_each_member's_sign": {"agree": 3, "disagree": 0}, "on_each_pair's_order": {"agree": 0, "disagree": 0, "too_close_to_tell": 3}}, "r²SCAN against HSE06": {"on_each_member's_sign": {"agree": 3, "disagree": 0}, "on_each_pair's_order": {"agree": 0, "disagree": 0, "too_close_to_tell": 3}, "mean_difference": 0.0, "mean_absolute_difference_as_percent_of_the_mean_size": 0.0, "mean_absolute_difference_in_changes_between_members_as_percent_of_their_mean_size": null}, "TASK against HSE06": {"on_each_member's_sign": {"agree": 3, "disagree": 0}, "on_each_pair's_order": {"agree": 0, "disagree": 0, "too_close_to_tell": 3}, "mean_difference": 0.0, "mean_absolute_difference_as_percent_of_the_mean_size": 0.0, "mean_absolute_difference_in_changes_between_members_as_percent_of_their_mean_size": null}, "LAK against HSE06": {"on_each_member's_sign": {"agree": 3, "disagree": 0}, "on_each_pair's_order": {"agree": 0, "disagree": 0, "too_close_to_tell": 3}, "mean_difference": 0.0, "mean_absolute_difference_as_percent_of_the_mean_size": 0.0, "mean_absolute_difference_in_changes_between_members_as_percent_of_their_mean_size": null}}}, {"quantity": "the change in the gap between the host's band edges, at the undoped lattice, in eV", "methods_and_checks": ["Plane-wave PAW calculations in VASP 6.6.1 (our patched build) of ordered supercells with the undoped lattice, on r²SCAN's structures (with rVV10 in a layered host), with no spin–orbit coupling. Our own script unfolds their bands onto the host's. None of these functionals has the carriers' dynamical screening, which narrows a real doped crystal's gap, and only the hybrid has part of their exchange. The gap's narrowing by carriers missed our check: for Si in β-Ga₂O₃ and Zn in GaAs, HSE06 gave only about 12% of that inferred from measurements, and the meta-GGAs about 5%. For 11 isovalent dopants in tetrahedral hosts and In₂O₃, HSE06's change of gap, with the lattice free, always had the measured sign, and a median error of 0.02 eV, or 18% (15 to 34% in the meta-GGAs). It missed our check on the differences between one host's dopants. The array's shape matters. For 147 dopants in two shapes of cell, scaled to one concentration, r²SCAN's change of gap differed by a median of 0.012 eV (28% of it), and for one in ten by over 0.04 eV, or more than its own size. The edges are the host's own, at Γ and at 0.80 of the way from Γ to X, and each is the mean of any states that the dopant splits, at one k-point of the cell. Its own states, a split-off one or another valley may lie further into the gap."], "members": [{"member": "1.56% of the As sites (5.7×10²⁰ cm⁻³)", "HSE06": -0.06, "r²SCAN": -0.038, "TASK": -0.041, "LAK": -0.041}, {"member": "3.12% of the As sites (1.1×10²¹ cm⁻³)", "HSE06": -0.083, "r²SCAN": -0.049, "TASK": -0.056, "LAK": -0.052}, {"member": "6.25% of the As sites (2.3×10²¹ cm⁻³)", "note": "In HSE06, r²SCAN, TASK and LAK its effect on the Fermi level is uncertain.", "HSE06": -0.15, "r²SCAN": -0.073, "TASK": -0.087, "LAK": -0.075}], "agreement": {"margin": 0.01, "all methods": {"on_each_member's_sign": {"agree": 3, "disagree": 0}, "on_each_pair's_order": {"agree": 3, "disagree": 0}}, "r²SCAN against HSE06": {"on_each_member's_sign": {"agree": 3, "disagree": 0}, "on_each_pair's_order": {"agree": 3, "disagree": 0}, "mean_difference": 0.0443, "mean_absolute_difference_as_percent_of_the_mean_size": 45.4, "mean_absolute_difference_in_changes_between_members_as_percent_of_their_mean_size": 61.1}, "TASK against HSE06": {"on_each_member's_sign": {"agree": 3, "disagree": 0}, "on_each_pair's_order": {"agree": 3, "disagree": 0}, "mean_difference": 0.0363, "mean_absolute_difference_as_percent_of_the_mean_size": 37.2, "mean_absolute_difference_in_changes_between_members_as_percent_of_their_mean_size": 48.9}, "LAK against HSE06": {"on_each_member's_sign": {"agree": 3, "disagree": 0}, "on_each_pair's_order": {"agree": 3, "disagree": 0}, "mean_difference": 0.0417, "mean_absolute_difference_as_percent_of_the_mean_size": 42.7, "mean_absolute_difference_in_changes_between_members_as_percent_of_their_mean_size": 62.2}}}, {"quantity": "the change in the gap once the lattice is free, in eV", "methods_and_checks": ["Plane-wave PAW calculations in VASP 6.6.1 (our patched build) of ordered supercells with the undoped lattice, on r²SCAN's structures (with rVV10 in a layered host), with no spin–orbit coupling. Our own script unfolds their bands onto the host's. None of these functionals has the carriers' dynamical screening, which narrows a real doped crystal's gap, and only the hybrid has part of their exchange. The gap's narrowing by carriers missed our check: for Si in β-Ga₂O₃ and Zn in GaAs, HSE06 gave only about 12% of that inferred from measurements, and the meta-GGAs about 5%. For 11 isovalent dopants in tetrahedral hosts and In₂O₃, HSE06's change of gap, with the lattice free, always had the measured sign, and a median error of 0.02 eV, or 18% (15 to 34% in the meta-GGAs). It missed our check on the differences between one host's dopants. The array's shape matters. For 147 dopants in two shapes of cell, scaled to one concentration, r²SCAN's change of gap differed by a median of 0.012 eV (28% of it), and for one in ten by over 0.04 eV, or more than its own size. The edges are the host's own, at Γ and at 0.80 of the way from Γ to X, and each is the mean of any states that the dopant splits, at one k-point of the cell. Its own states, a split-off one or another valley may lie further into the gap. To that is added the undoped host's change of gap, in r²SCAN, under the strain that would free the doped cell."], "members": [{"member": "1.56% of the As sites (5.7×10²⁰ cm⁻³)", "HSE06": -0.062, "r²SCAN": -0.039, "TASK": -0.043, "LAK": -0.042}, {"member": "3.12% of the As sites (1.1×10²¹ cm⁻³)", "HSE06": -0.086, "r²SCAN": -0.052, "TASK": -0.058, "LAK": -0.054}, {"member": "6.25% of the As sites (2.3×10²¹ cm⁻³)", "note": "In HSE06, r²SCAN, TASK and LAK its effect on the Fermi level is uncertain.", "HSE06": -0.155, "r²SCAN": -0.078, "TASK": -0.093, "LAK": -0.08}], "agreement": {"margin": 0.01, "all methods": {"on_each_member's_sign": {"agree": 3, "disagree": 0}, "on_each_pair's_order": {"agree": 3, "disagree": 0}}, "r²SCAN against HSE06": {"on_each_member's_sign": {"agree": 3, "disagree": 0}, "on_each_pair's_order": {"agree": 3, "disagree": 0}, "mean_difference": 0.0447, "mean_absolute_difference_as_percent_of_the_mean_size": 44.2, "mean_absolute_difference_in_changes_between_members_as_percent_of_their_mean_size": 58.1}, "TASK against HSE06": {"on_each_member's_sign": {"agree": 3, "disagree": 0}, "on_each_pair's_order": {"agree": 3, "disagree": 0}, "mean_difference": 0.0363, "mean_absolute_difference_as_percent_of_the_mean_size": 36.0, "mean_absolute_difference_in_changes_between_members_as_percent_of_their_mean_size": 46.2}, "LAK against HSE06": {"on_each_member's_sign": {"agree": 3, "disagree": 0}, "on_each_pair's_order": {"agree": 3, "disagree": 0}, "mean_difference": 0.0423, "mean_absolute_difference_as_percent_of_the_mean_size": 41.9, "mean_absolute_difference_in_changes_between_members_as_percent_of_their_mean_size": 59.1}}}, {"quantity": "the Fermi level's depth into the valence band, in eV", "methods_and_checks": ["Plane-wave PAW calculations in VASP 6.6.1 (our patched build) of ordered supercells with the undoped lattice, on r²SCAN's structures (with rVV10 in a layered host), with no spin–orbit coupling. Our own script unfolds their bands onto the host's. The rise of the absorption edge, or of the Fermi level over the valence edge, missed our check: for 10 donors in oxides and GaN, HSE06's was always above the measured one, by a median of 0.24 eV, or 82%, and the meta-GGAs' by 0.23 to 0.29 eV. It had the right order in 39 of the 41 pairs of one lab's samples that differ by over 0.05 eV. Between two shapes of cell, for 120 donors and acceptors in r²SCAN, the dopant's effect on the Fermi level differed by a median of 0.006 eV (2% of its depth), and for one in ten by over 0.04 eV (9%). Its effect on the mass differed by under 4% of the mass for nine in ten."], "members": [{"member": "1.56% of the As sites (5.7×10²⁰ cm⁻³)", "HSE06": 0.247, "r²SCAN": 0.246, "TASK": 0.278, "LAK": 0.242}, {"member": "3.12% of the As sites (1.1×10²¹ cm⁻³)", "HSE06": 0.38, "r²SCAN": 0.377, "TASK": 0.427, "LAK": 0.373}, {"member": "6.25% of the As sites (2.3×10²¹ cm⁻³)", "note": "In HSE06, r²SCAN, TASK and LAK its effect on the Fermi level is uncertain.", "HSE06": 0.574, "r²SCAN": 0.556, "TASK": 0.627, "LAK": 0.551}], "agreement": {"margin": 0.03, "all methods": {"on_each_member's_sign": {"agree": 3, "disagree": 0}, "on_each_pair's_order": {"agree": 3, "disagree": 0}}, "r²SCAN against HSE06": {"on_each_member's_sign": {"agree": 3, "disagree": 0}, "on_each_pair's_order": {"agree": 3, "disagree": 0}, "mean_difference": -0.00733, "mean_absolute_difference_as_percent_of_the_mean_size": 1.8, "mean_absolute_difference_in_changes_between_members_as_percent_of_their_mean_size": 5.2}, "TASK against HSE06": {"on_each_member's_sign": {"agree": 3, "disagree": 0}, "on_each_pair's_order": {"agree": 3, "disagree": 0}, "mean_difference": 0.0437, "mean_absolute_difference_as_percent_of_the_mean_size": 10.9, "mean_absolute_difference_in_changes_between_members_as_percent_of_their_mean_size": 6.7}, "LAK against HSE06": {"on_each_member's_sign": {"agree": 3, "disagree": 0}, "on_each_pair's_order": {"agree": 3, "disagree": 0}, "mean_difference": -0.0117, "mean_absolute_difference_as_percent_of_the_mean_size": 2.9, "mean_absolute_difference_in_changes_between_members_as_percent_of_their_mean_size": 5.5}}}, {"quantity": "the holes' optical mass, in free electron masses", "methods_and_checks": ["Plane-wave PAW calculations in VASP 6.6.1 (our patched build) of ordered supercells with the undoped lattice, on r²SCAN's structures (with rVV10 in a layered host), with no spin–orbit coupling. Our own script unfolds their bands onto the host's. The masses missed our check against measured plasma energies: for 10 pairs of host and dopant, HSE06's median error was 32%, and the meta-GGAs' 19 to 34%. In HSE06, Mo in In₂O₃ got no mass, and counts as a miss. P in Ge was within 1%, Sn in In₂O₃ about 10% too light, C in GaAs 45% too heavy, and Nb in SrTiO₃ 65% too light. Two labs' masses for Al in ZnO themselves differ by a factor of 1.8. Between two shapes of cell, for 120 donors and acceptors in r²SCAN, the dopant's effect on the Fermi level differed by a median of 0.006 eV (2% of its depth), and for one in ten by over 0.04 eV (9%). Its effect on the mass differed by under 4% of the mass for nine in ten."], "members": [{"member": "1.56% of the As sites (5.7×10²⁰ cm⁻³)", "HSE06": 0.332, "r²SCAN": 0.328, "TASK": 0.292, "LAK": 0.339}, {"member": "3.12% of the As sites (1.1×10²¹ cm⁻³)", "HSE06": 0.35, "r²SCAN": 0.349, "TASK": 0.312, "LAK": 0.359}, {"member": "6.25% of the As sites (2.3×10²¹ cm⁻³)", "note": "In HSE06, r²SCAN, TASK and LAK its effect on the Fermi level is uncertain.", "HSE06": 0.378, "r²SCAN": 0.386, "TASK": 0.347, "LAK": 0.394}], "agreement": {"margin": 0.03, "all methods": {"on_each_member's_sign": {"agree": 3, "disagree": 0}, "on_each_pair's_order": {"agree": 1, "disagree": 0, "too_close_to_tell": 2}}, "r²SCAN against HSE06": {"on_each_member's_sign": {"agree": 3, "disagree": 0}, "on_each_pair's_order": {"agree": 1, "disagree": 0, "too_close_to_tell": 2}, "mean_difference": 0.001, "mean_absolute_difference_as_percent_of_the_mean_size": 1.2, "mean_absolute_difference_in_changes_between_members_as_percent_of_their_mean_size": 26.1}, "TASK against HSE06": {"on_each_member's_sign": {"agree": 3, "disagree": 0}, "on_each_pair's_order": {"agree": 1, "disagree": 0, "too_close_to_tell": 2}, "mean_difference": -0.0363, "mean_absolute_difference_as_percent_of_the_mean_size": 10.3, "mean_absolute_difference_in_changes_between_members_as_percent_of_their_mean_size": 19.6}, "LAK against HSE06": {"on_each_member's_sign": {"agree": 3, "disagree": 0}, "on_each_pair's_order": {"agree": 1, "disagree": 0, "too_close_to_tell": 2}, "mean_difference": 0.0107, "mean_absolute_difference_as_percent_of_the_mean_size": 3.0, "mean_absolute_difference_in_changes_between_members_as_percent_of_their_mean_size": 19.6}}}, {"quantity": "the holes' optical mass over that of the undoped host's rigid bands with as many, less one, in %", "methods_and_checks": ["Plane-wave PAW calculations in VASP 6.6.1 (our patched build) of ordered supercells with the undoped lattice, on r²SCAN's structures (with rVV10 in a layered host), with no spin–orbit coupling. Our own script unfolds their bands onto the host's. Between two shapes of cell, for 120 donors and acceptors in r²SCAN, the dopant's effect on the Fermi level differed by a median of 0.006 eV (2% of its depth), and for one in ten by over 0.04 eV (9%). Its effect on the mass differed by under 4% of the mass for nine in ten."], "members": [{"member": "1.56% of the As sites (5.7×10²⁰ cm⁻³)", "HSE06": 1.0, "r²SCAN": 2.0, "TASK": 2.0, "LAK": 2.0}, {"member": "3.12% of the As sites (1.1×10²¹ cm⁻³)", "HSE06": 1.0, "r²SCAN": 2.0, "TASK": 2.0, "LAK": 2.0}, {"member": "6.25% of the As sites (2.3×10²¹ cm⁻³)", "note": "In HSE06, r²SCAN, TASK and LAK its effect on the Fermi level is uncertain.", "HSE06": 0.0, "r²SCAN": 3.0, "TASK": 2.0, "LAK": 2.0}], "agreement": {"margin": 8.0, "all methods": {"on_each_member's_sign": {"agree": 0, "disagree": 0, "too_close_to_tell": 3}, "on_each_pair's_order": {"agree": 0, "disagree": 0, "too_close_to_tell": 3}}, "r²SCAN against HSE06": {"on_each_member's_sign": {"agree": 0, "disagree": 0, "too_close_to_tell": 3}, "on_each_pair's_order": {"agree": 0, "disagree": 0, "too_close_to_tell": 3}, "mean_difference": 1.67, "mean_absolute_difference_as_percent_of_the_mean_size": null, "mean_absolute_difference_in_changes_between_members_as_percent_of_their_mean_size": null}, "TASK against HSE06": {"on_each_member's_sign": {"agree": 0, "disagree": 0, "too_close_to_tell": 3}, "on_each_pair's_order": {"agree": 0, "disagree": 0, "too_close_to_tell": 3}, "mean_difference": 1.33, "mean_absolute_difference_as_percent_of_the_mean_size": null, "mean_absolute_difference_in_changes_between_members_as_percent_of_their_mean_size": null}, "LAK against HSE06": {"on_each_member's_sign": {"agree": 0, "disagree": 0, "too_close_to_tell": 3}, "on_each_pair's_order": {"agree": 0, "disagree": 0, "too_close_to_tell": 3}, "mean_difference": 1.33, "mean_absolute_difference_as_percent_of_the_mean_size": null, "mean_absolute_difference_in_changes_between_members_as_percent_of_their_mean_size": null}}}, {"quantity": "the lattice's mean linear strain over the dopants' density, in Å³", "methods_and_checks": ["r²SCAN in VASP 6.6.1 (our patched build): the stress of an ordered supercell, relaxed at the undoped lattice, over the host's stiffness. Against measured lattices, for 17 dopants in Si, Ge, diamond, GaAs, GaSb and two oxides, the median error in the strain over the dopants' density was 0.25 Å³, or 9%, with every sign right, which passed our check. In those oxides, Nb's in SrTiO₃ was 1% too large, and Sn's in In₂O₃ 37% too small. It has no layered host."], "members": [{"member": "1.56% of the As sites (5.7×10²⁰ cm⁻³)", "r²SCAN": -0.73}, {"member": "3.12% of the As sites (1.1×10²¹ cm⁻³)", "r²SCAN": -0.72}, {"member": "6.25% of the As sites (2.3×10²¹ cm⁻³)", "note": "In HSE06, r²SCAN, TASK and LAK its effect on the Fermi level is uncertain.", "r²SCAN": -0.7}]}]}